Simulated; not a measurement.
{"material": "amorphous SiO₂/largely crystalline HfO₂ with an oxide layer of Tl, at 10.9×10¹⁴ cations/cm²", "family": "thinner and thicker dipole layers between amorphous silica and largely crystalline hafnia", "design": {"dopant": "Tl", "codopant": null, "share": 50, "cations": 12}, "added_cations_1e14_per_cm2": {"Tl": 10.88}, "method": "Learned potentials made this structure. NEP89 quenched the two films, and PET-MAD relaxed them, and then, with every mass set to 25 u, melted the middle of the stack at 5000 K, held it at 3200 K for 4.5 ps, cooled it to 1400 K in 9 ps and then to 100 K, and relaxed it. r²SCAN at 500 eV (PAW, Γ point, dipole correction) then relaxed it for up to 12 steps, towards 0.12 eV/Å. Atoms tagged 0 stayed where the potentials put them, and those tagged 2 moved as one body. The undoped stacks' and crystalline oxides' values were calculated beforehand in the DFT code, with the same PAW files. A threshold shift is the vacuum step of a blank, which is the same stack with a layer of HfO₂, less this stack's. The blank's layer has as many cations as this one. What HSE06 adds to the blank is taken from a blank with eight. No cell was tested for whether bonds still join the silica to the hafnia.", "check_against_measurements": "At this dose the method failed its check. With La, Al and Y, mean shifts from the blank were 0.37 V off, where predicting no shift gives 0.29, though the three came out in the measured order. From the stack with no layer, which wasn't the check's zero, they were 0.20 V off. The measured values were interpolated or scaled from other doses, and the other elements and quantities are unchecked at this one. No measured shift was compared for Tl.", "limits": "There is no silicon channel, gate metal or fixed charge, and the layer was put at the interface by hand. The potentials have no explicit long-range electrostatics. PET-MAD's energies favour large dipoles more than r²SCAN's do, so it probably exaggerates differences between layers. The slab's free faces can set its gap. The melt's height is fixed by an assumed volume for each oxide, which the added thickness mostly repeats.", "note": "This is one small glass. Its step scatters from glass to glass by 0.6 to 1.2 V, depending on the layer, so only the mean of many is a prediction. A state's shares are as the DFT code divides it among the atoms, and another division would give other shares.", "zero_of_the_shifts": "The blank only adds HfO₂ to HfO₂, which should shift nothing, yet its vacuum step lies 0.41 ± 0.05 V from that of the stack with no layer, for an unknown cause. So the zero of these shifts is unsure by about that much, and those from the blank were mostly more negative than the measured ones.", "threshold_shift_of_all_cells_V": {"mean": -1.462, "standard_error": 0.076, "cells": 119, "mean_from_the_stack_with_no_layer": -1.042}, "r2SCAN": {"vacuum_step_hafnia_less_silica_eV": 0.055, "slab_gap_eV": 2.835, "highest_filled_state_shares": {"O": 0.57, "Si": 0.0, "Hf": 0.04, "Tl": 0.39}, "lowest_empty_state_shares": {"O": 0.26, "Si": 0.01, "Hf": 0.01, "Tl": 0.71}, "threshold_shift_V": -2.046, "largest_force_left_eV_per_angstrom": 0.075, "dopants": {"Tl": {"effective_coordination_number": 3.07, "oxygen_bond_angstrom": 2.576, "share_of_its_oxygens_on_Si": 0.46, "share_of_its_oxygens_on_Hf": 0.54}}, "Si_O_Si_bridges": 46, "oxygens_on_one_Si": 4, "O_O_bonds": 0}, "structure_from_the_learned_potentials": {"cell_angstrom": [10.5, 10.5, 31.0], "elements": "O O Si O Si Si Si O O O O Si O O O O O O O Si O Si O Si O Si Si O O Si O Si O O O O O Si O O Si O Si Si O O Si O O O O Si Si O O O Si O Si O O O O O O O O Si O Si Si O Hf O O Hf O Hf O O Hf O Hf O O O O O Hf Hf O O Hf O O O O Hf O O Hf O O O O O O O Hf Hf O O O O Hf O Hf O Hf Hf O O Hf Hf Hf O O Hf O O Hf O Hf O O O O Hf O Hf O O O O Tl Tl O Tl Tl Tl O Tl O Tl O Tl O Tl Tl Tl Tl O", "tags": "011100011011011010010101011011011011110001000101111110110001100010011101221111111222212112211211212112111122122121222221122211212222211122112121111111111111111111", "positions_angstrom": [[1.367, 3.552, 9.13], [10.245, 0.785, 10.928], [6.934, 4.804, 9.604], [4.81, 4.746, 12.959], [2.68, 0.043, 7.335], [1.785, 3.06, 7.634], [7.221, 2.867, 6.019], [7.66, 8.375, 13.101], [8.8, 9.164, 11.003], [1.906, 1.447, 7.567], [5.932, 9.423, 11.406], [4.694, 8.544, 12.02], [5.672, 4.278, 8.722], [1.341, 9.539, 14.408], [5.226, 7.223, 12.724], [3.459, 10.0, 8.681], [3.824, 2.146, 13.062], [0.466, 3.497, 6.709], [2.461, 7.602, 8.661], [10.273, 1.908, 12.091], [6.526, 1.433, 5.618], [1.901, 8.719, 13.133], [8.234, 2.994, 7.371], [7.359, 9.883, 10.688], [9.153, 5.465, 6.641], [5.911, 5.798, 12.408], [7.472, 2.493, 11.312], [6.089, 9.77, 6.852], [7.441, 0.94, 10.982], [7.986, 8.89, 14.66], [8.081, 5.749, 8.959], [10.334, 9.67, 10.825], [0.933, 9.202, 11.919], [5.876, 3.805, 6.232], [0.219, 1.294, 13.511], [1.296, 5.384, 11.258], [6.239, 5.632, 10.833], [1.777, 3.935, 10.692], [10.291, 7.312, 7.954], [7.688, 7.738, 7.429], [4.943, 3.433, 7.542], [6.792, 9.38, 15.54], [8.811, 6.591, 7.762], [9.366, 3.856, 6.489], [3.839, 0.305, 6.187], [3.722, 8.224, 10.773], [5.399, 0.698, 6.584], [3.394, 3.682, 10.962], [9.746, 6.658, 12.459], [7.348, 5.72, 13.19], [3.519, 9.182, 13.014], [0.715, 5.927, 12.727], [8.426, 6.945, 13.339], [5.242, 8.067, 8.642], [7.777, 3.525, 10.128], [0.953, 2.887, 11.621], [3.756, 8.474, 9.213], [8.5, 3.417, 5.099], [6.584, 8.789, 8.019], [5.994, 2.864, 11.822], [0.524, 4.829, 13.85], [1.533, 9.385, 7.038], [3.312, 3.668, 7.332], [7.314, 9.8, 9.068], [8.7, 7.356, 14.921], [0.505, 9.265, 9.431], [5.182, 1.82, 7.774], [0.137, 0.14, 14.691], [8.805, 2.618, 12.287], [4.459, 3.322, 12.231], [1.046, 8.33, 8.217], [1.77, 7.118, 13.203], [8.546, 9.663, 24.366], [5.048, 0.598, 25.894], [2.312, 5.588, 19.288], [1.958, 3.56, 18.609], [5.926, 4.139, 19.659], [8.948, 5.476, 20.404], [5.275, 9.135, 22.234], [2.837, 8.956, 19.629], [1.336, 0.383, 20.532], [10.293, 5.531, 24.085], [1.541, 4.412, 24.37], [3.296, 0.275, 24.082], [3.294, 5.522, 24.076], [3.472, 3.544, 17.41], [10.296, 0.28, 24.074], [5.628, 1.948, 21.518], [3.629, 2.161, 21.884], [6.795, 6.998, 25.467], [1.543, 0.597, 25.895], [7.898, 5.783, 18.756], [5.999, 6.208, 19.343], [1.541, 3.039, 25.845], [1.597, 1.796, 22.031], [1.412, 7.795, 17.27], [5.04, 3.04, 25.848], [10.387, 8.156, 21.698], [3.293, 2.996, 23.888], [6.845, 5.86, 21.272], [10.479, 2.98, 21.742], [8.542, 5.85, 25.901], [5.0, 6.948, 17.842], [1.584, 1.54, 18.903], [1.48, 4.453, 22.305], [0.213, 9.246, 19.976], [10.294, 8.253, 23.888], [6.794, 8.252, 23.884], [6.443, 3.737, 21.55], [10.295, 7.001, 25.473], [5.044, 5.849, 25.89], [4.699, 4.365, 22.287], [10.296, 3.004, 23.887], [8.537, 9.279, 22.16], [3.295, 6.995, 25.463], [3.294, 8.248, 23.88], [10.296, 1.747, 25.468], [6.796, 0.279, 24.077], [6.795, 1.745, 25.472], [3.423, 8.691, 21.567], [1.817, 7.134, 21.474], [8.546, 0.597, 25.894], [1.544, 9.662, 24.366], [3.295, 1.745, 25.473], [1.563, 7.495, 19.159], [3.41, 0.333, 21.112], [8.544, 8.292, 25.84], [2.985, 5.37, 21.244], [5.044, 8.29, 25.838], [8.546, 3.039, 25.842], [5.044, 4.407, 24.37], [6.795, 5.526, 24.078], [8.545, 4.414, 24.372], [0.6, 3.769, 17.176], [4.374, 6.869, 20.889], [8.526, 3.919, 21.986], [1.547, 8.291, 25.839], [5.046, 9.661, 24.366], [9.967, 1.3, 20.83], [7.01, 7.852, 21.85], [1.547, 5.85, 25.896], [1.486, 9.499, 22.26], [6.79, 3.0, 23.891], [10.224, 6.894, 19.829], [2.921, 0.863, 11.149], [5.499, 2.564, 17.955], [0.388, 0.788, 16.104], [7.603, 0.474, 20.494], [8.788, 8.661, 18.191], [10.102, 6.008, 16.844], [6.813, 8.123, 19.884], [9.18, 3.695, 14.886], [10.384, 4.052, 20.033], [5.098, 0.637, 15.021], [3.136, 3.419, 20.426], [2.362, 10.245, 17.051], [8.922, 6.798, 21.992], [2.197, 3.119, 15.176], [5.299, 9.29, 18.126], [3.461, 6.174, 16.248], [9.577, 1.989, 17.905], [9.186, 9.971, 14.518]]}, "structure_after_r2SCAN": {"cell_angstrom": [10.5, 10.5, 31.0], "elements": "O O Si O Si Si Si O O O O Si O O O O O O O Si O Si O Si O Si Si O O Si O Si O O O O O Si O O Si O Si Si O O Si O O O O Si Si O O O Si O Si O O O O O O O O Si O Si Si O Hf O O Hf O Hf O O Hf O Hf O O O O O Hf Hf O O Hf O O O O Hf O O Hf O O O O O O O Hf Hf O O O O Hf O Hf O Hf Hf O O Hf Hf Hf O O Hf O O Hf O Hf O O O O Hf O Hf O O O O Tl Tl O Tl Tl Tl O Tl O Tl O Tl O Tl Tl Tl Tl O", "tags": "011100011011011010010101011011011011110001000101111110110001100010011101221111111222212112211211212112111122122121222221122211212222211122112121111111111111111111", "positions_angstrom": [[1.367, 3.552, 9.13], [10.269, 0.739, 10.976], [6.946, 4.79, 9.622], [4.879, 4.758, 12.965], [2.68, 0.043, 7.335], [1.785, 3.06, 7.634], [7.221, 2.867, 6.019], [8.073, 8.378, 13.278], [8.831, 9.115, 10.978], [1.906, 1.447, 7.567], [6.025, 9.392, 11.446], [4.76, 8.537, 12.029], [5.672, 4.278, 8.722], [1.483, 9.521, 14.442], [5.335, 7.245, 12.741], [3.459, 10.0, 8.681], [3.854, 2.201, 13.169], [0.466, 3.497, 6.709], [2.461, 7.602, 8.661], [10.27, 1.86, 12.144], [6.526, 1.433, 5.618], [1.986, 8.698, 13.148], [8.234, 2.994, 7.371], [7.408, 9.872, 10.688], [9.153, 5.465, 6.641], [6.0, 5.81, 12.454], [7.497, 2.481, 11.333], [6.089, 9.77, 6.852], [7.482, 0.929, 10.981], [8.22, 8.816, 14.889], [8.081, 5.749, 8.959], [10.37, 9.632, 10.857], [0.956, 9.12, 11.95], [5.876, 3.805, 6.232], [0.15, 1.176, 13.55], [1.355, 5.333, 11.325], [6.305, 5.621, 10.868], [1.793, 3.884, 10.726], [10.291, 7.312, 7.954], [7.688, 7.738, 7.429], [4.943, 3.433, 7.542], [6.903, 9.361, 15.553], [8.811, 6.591, 7.762], [9.366, 3.856, 6.489], [3.839, 0.305, 6.187], [3.797, 8.207, 10.77], [5.399, 0.698, 6.584], [3.414, 3.632, 10.987], [9.918, 6.384, 12.839], [7.403, 5.742, 13.275], [3.585, 9.185, 12.994], [0.968, 5.805, 12.885], [8.571, 6.841, 13.59], [5.242, 8.067, 8.642], [7.781, 3.5, 10.122], [0.958, 2.828, 11.642], [3.756, 8.474, 9.213], [8.5, 3.417, 5.099], [6.584, 8.789, 8.019], [6.005, 2.833, 11.821], [1.132, 4.686, 13.984], [1.533, 9.385, 7.038], [3.312, 3.668, 7.332], [7.314, 9.8, 9.068], [8.724, 7.216, 15.204], [0.505, 9.265, 9.431], [5.182, 1.82, 7.774], [0.354, 0.163, 14.842], [8.819, 2.602, 12.312], [4.492, 3.327, 12.276], [1.046, 8.33, 8.217], [1.933, 7.1, 13.244], [9.776, 10.293, 24.8], [6.278, 1.228, 26.327], [3.434, 6.236, 19.719], [2.978, 4.259, 19.024], [7.224, 4.726, 20.095], [10.158, 6.113, 20.853], [6.486, 9.76, 22.658], [4.189, 9.429, 19.973], [2.53, 1.056, 20.943], [11.523, 6.161, 24.518], [2.772, 5.042, 24.804], [4.526, 0.905, 24.516], [4.524, 6.152, 24.509], [4.491, 4.291, 17.801], [11.526, 0.91, 24.508], [6.816, 2.574, 21.967], [4.818, 2.815, 22.312], [8.026, 7.628, 25.9], [2.774, 1.227, 26.328], [9.13, 6.508, 19.195], [7.195, 6.796, 19.815], [2.771, 3.669, 26.278], [2.807, 2.428, 22.467], [2.411, 8.384, 17.656], [6.271, 3.67, 26.282], [11.612, 8.795, 22.134], [4.524, 3.626, 24.322], [8.087, 6.464, 21.727], [11.684, 3.61, 22.196], [9.773, 6.48, 26.334], [6.163, 7.395, 18.281], [2.696, 2.223, 19.294], [2.717, 5.064, 22.726], [1.517, 9.865, 20.38], [11.524, 8.884, 24.321], [8.025, 8.882, 24.317], [7.672, 4.352, 22.01], [11.526, 7.631, 25.906], [6.275, 6.479, 26.323], [5.902, 4.964, 22.701], [11.526, 3.634, 24.32], [9.752, 9.907, 22.564], [4.526, 7.625, 25.897], [4.525, 8.878, 24.313], [11.526, 2.377, 25.902], [8.027, 0.909, 24.51], [8.026, 2.375, 25.906], [4.644, 9.328, 21.966], [3.048, 7.778, 21.896], [9.776, 1.227, 26.328], [2.775, 10.292, 24.799], [4.525, 2.375, 25.906], [2.723, 8.15, 19.553], [4.594, 0.979, 21.457], [9.774, 8.922, 26.274], [4.177, 6.004, 21.644], [6.274, 8.92, 26.271], [9.777, 3.669, 26.276], [6.274, 5.037, 24.803], [8.026, 6.157, 24.512], [9.775, 5.044, 24.806], [1.587, 4.369, 17.579], [5.613, 7.438, 21.34], [9.76, 4.548, 22.436], [2.777, 8.921, 26.272], [6.276, 10.291, 24.8], [11.163, 1.939, 21.261], [8.232, 8.468, 22.3], [2.777, 6.48, 26.33], [2.711, 10.144, 22.677], [8.02, 3.63, 24.325], [11.415, 7.543, 20.304], [3.007, 0.867, 11.35], [6.22, 2.978, 18.764], [0.869, 1.002, 16.078], [8.675, 1.055, 20.951], [9.85, 9.017, 18.609], [11.236, 6.548, 16.815], [7.931, 8.752, 20.334], [10.126, 3.536, 15.447], [11.597, 4.678, 20.465], [6.138, 1.07, 15.436], [4.334, 4.036, 20.787], [3.056, 10.496, 16.817], [10.147, 7.424, 22.45], [3.168, 3.552, 15.616], [6.23, 9.783, 18.489], [4.831, 6.572, 16.602], [10.752, 2.424, 18.55], [9.452, 9.872, 15.071]]}, "run_times": ["melt and quench of 2 cells with the learned potential PET-MAD, 64 runs (162 atoms): 2,665 to 5,609 s each on 4 vCPUs (AMD EPYC, Intel Xeon).", "r²SCAN relaxation, 119 runs (162 atoms): 107 to 829 s each on 16 vCPUs (AMD EPYC, Intel Xeon).", "HSE06 single point, 4 runs (162 atoms): 426 to 900 s each on 16 vCPUs (AMD EPYC, Intel Xeon)."]}